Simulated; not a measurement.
{"property": "hyperfine couplings of a paramagnetic defect, as ESR and ENDOR would see them", "host": "wurtzite GaN", "formula": "GaN", "defect": "As on a site of N next to Fe on a site of Ga", "symbol": "As_N–Fe_Ga", "charge": 0, "spin_S": "5/2", "method": "Every coupling is calculated by DFT, and not measured, in the plane-wave PAW program VASP 6.6.1 (a patched build), with the tensors as in Szász, Hornos, Marsman and Gali (Phys. Rev. B 88, 075202). Each is under its method's name: the screened hybrid HSE06; DD-PBE0, an unscreened hybrid with a share of 1/ε∞ = 0.184 of exact exchange (with ε∞ from r²SCAN in our DFT code); the meta-GGA r²SCAN; or the GGA PBEsol. With less exact exchange a trapped carrier tends to spread further. The cell has 156 sites, on r²SCAN's lattice from our DFT code, with the Γ point alone, a cutoff of 405 eV and the PAW files As_GW, Fe_pv, Ga_d_GW and N. The starting structure and the spin came from an earlier search over sites, shapes and spins, in r²SCAN and HSE06 in our DFT code. HSE06 relaxed it at that spin, aiming at forces under 0.05 eV/Å. Each method was then made self-consistent at that one structure and spin, from HSE06's orbitals. To show the one k-point's error, which is probably smaller in the hybrids, PBEsol was also run on a 2×2×2 Monkhorst–Pack mesh. The contact term includes VASP's perturbative term for the core's polarisation at Fe and N, which VASP finds with a GGA's potential in every method. It leaves out the frozen core's polarisation at As and Ga. No zero-field splitting is given, since this method can't give one for spins on heavier atoms or on separate anions. The calculation is scalar-relativistic, with no spin–orbit coupling, and so has no g shift and no orbital term. It has no vibrations either. Nuclear spins, moments and abundances are from EasySpin's table, after Stone (IAEA INDC(NDS)-0658 and 0650).", "lab_check": "For transition-metal guests' own nuclei, the method missed its check against 28 measured couplings: HSE06's median error in a coupling's size was 39%, with 8 within 30%. DD-PBE0's was 39%, r²SCAN's 51% and PBEsol's 48%. Even the 16 d³ and d⁵ ions of V to Fe, which have little orbital moment, were all too small in size in HSE06, by 30 to 57%. The 5 d⁷ and d⁸ ions of Co, Ni and Cu, whose orbital term is left out, were all too large, by 15 to 216%. For nuclei other than transition-metal guests' own, the method passed its check against 73 measured couplings of 45 centres: HSE06's median error in a coupling's size was 7%, with 65 within 30%. DD-PBE0's was 7%, r²SCAN's 10% and PBEsol's 19%. HSE06's median error in 16 measured quadrupole couplings' sizes was 8%, and 58 of 71 centres had the point group of their source's model. Signs weren't checked, and many of the measured values were read from abstracts or from others' tables. Another 8 measured centres have no finished calculation.", "known_error": "In tests in HSE06 on a few centres, the largest coupling of the atom with the most spin changed by up to 7% in a cell twice as large (5 centres, in SiC, AlN, Si₃N₄ and HfO₂), by up to 3% with a higher cutoff and finer grids (9 centres), and by under 1% when relaxed further (10). In the first two of those tests, weaker couplings changed by up to 11% and 6%. All of those were at the Γ point. For five more centres in smaller cells of InGaZnO₄, In₂O₃ and ZnO, three of them at a mean-value point, the higher cutoff and finer grids changed none by over 4%. In narrower gaps the spin reaches further, and the errors are larger: for Se⁺ in Si, in PBEsol, 512 sites on a mesh changed the nearest Si's coupling by about 20%, and a weaker one by over a factor of two. Each PAW file was tested on a few small radicals or free ions, against all-electron X2C in PySCF in the same functional, with the coupling's operator by our own code. Each isotope below has VASP's error in a for the worst test with s-like spin, and for the worst with pure p or d spin, whose a comes from polarisation alone, where there was such a test. Those errors are percentages of the all-electron HSE06 value, and a positive one lies on the side away from zero. With p or d spin, much of r²SCAN's and PBEsol's difference from HSE06 in a is this error in the core's treatment, so b and the atoms' spins compare the functionals more fairly. The field gradients weren't tested in that way. Quadrupole couplings of B, Zn, Ga, Ge and In may be somewhat off. Searching 61 defects again, with three times the random moves, found a lower state at 7 of their 183 stable charges (4%).", "definitions": "Couplings are for H = S·A·I, with the state's whole spin S, and include the sign of the isotope's magnetic moment. The isotropic part a is the contact term. The axial part b is half of the dipolar principal value of largest size, so an axial tensor has a + 2b along its axis and a − b across it. At g = 2, 28.0 MHz splits a line by 1 mT. Vzz is the electric field gradient's principal value of largest size, and η is |Vxx − Vyy|/|Vzz|. In the methods other than HSE06, b and Vzz are from the principal values whose axes lie nearest to HSE06's. An atom's spin is the net spin, in electrons, of all the space that is nearer to it than to any other atom, so a vacancy's is shared among its neighbours. The parts by angular momentum are those within its PAW sphere, which misses much of a diffuse orbital and can take in some of a neighbour's. Places are in Å from the defect's middle. They and the axes are in the Cartesian frame of the primitive cell below. A small v is a vacancy.", "notes": ["Spin lies in the d shell of Fe. Except in high-spin d⁵ and octahedral d³, the missing orbital term can change its couplings by up to a factor of three, or even their sign."], "structure_in_HSE06": {"in_words": "One As lies on a 4-fold site of N, with 3 Ga at 2.27 Å and 1 Fe at 2.30 Å. One Fe lies 0.48 Å from a 4-fold site of Ga, with 3 N at 1.95 Å and 1 As at 2.30 Å. Those two atoms are 2.30 Å apart.", "atoms_as_element_x_y_z_spin": ["As 0.00 0.00 1.15 0.18", "Fe 0.00 0.00 -1.15 4.00", "N 0.00 -1.93 -1.40 0.16", "N 1.68 0.97 -1.40 0.16", "N -1.68 0.97 -1.40 0.16", "Ga 0.00 -2.10 2.00 0.02", "Ga -1.82 1.05 2.01 0.02", "Ga 1.82 1.05 2.01 0.02"]}, "spin_on_all_atoms_by_element": {"HSE06": {"As": 0.18, "Fe": 4.0, "Ga": 0.16, "N": 0.66}, "DD-PBE0": {"As": 0.18, "Fe": 3.93, "Ga": 0.18, "N": 0.71}, "r²SCAN": {"As": 0.19, "Fe": 3.85, "Ga": 0.18, "N": 0.77}, "PBEsol": {"As": 0.2, "Fe": 3.66, "Ga": 0.26, "N": 0.88}, "PBEsol on the mesh": {"As": 0.2, "Fe": 3.66, "Ga": 0.26, "N": 0.88}}, "isotopes": {"⁷⁵As": {"I": "3/2", "γ/2π_MHz/T": 7.315, "Q_barn": 0.314, "natural_abundance_percent": 100.0, "tests_on_radicals": {"with s-like spin": {"all_electron_a_in_HSE06_MHz": 1127, "VASP's_error_percent": {"HSE06": 2, "r²SCAN": -3, "PBEsol": 3}}, "with pure p spin": {"all_electron_a_in_HSE06_MHz": -25.0, "VASP's_error_percent": {"HSE06": 43, "r²SCAN": 218, "PBEsol": -30}}, "VASP's_error_in_b_in_HSE06_percent": 1}}, "⁵⁷Fe": {"I": "1/2", "γ/2π_MHz/T": 1.379, "natural_abundance_percent": 2.119, "tests_on_radicals": {"with pure d spin": {"all_electron_a_in_HSE06_MHz": -40.0, "VASP's_error_percent": {"HSE06": -3, "r²SCAN": 23, "PBEsol": 2}}}}, "⁶⁹Ga": {"I": "3/2", "γ/2π_MHz/T": 10.248, "Q_barn": 0.171, "natural_abundance_percent": 60.108, "tests_on_radicals": {"with s-like spin": {"all_electron_a_in_HSE06_MHz": 1783, "VASP's_error_percent": {"HSE06": -1, "r²SCAN": -3, "PBEsol": 0}}, "with pure p spin": {"all_electron_a_in_HSE06_MHz": -310, "VASP's_error_percent": {"HSE06": 22, "r²SCAN": 31, "PBEsol": 5}}, "VASP's_error_in_b_in_HSE06_percent": -2}}, "¹⁴N": {"I": "1", "γ/2π_MHz/T": 3.078, "Q_barn": 0.02044, "natural_abundance_percent": 99.632, "tests_on_radicals": {"with s-like spin": {"all_electron_a_in_HSE06_MHz": 127, "VASP's_error_percent": {"HSE06": 2, "r²SCAN": 13, "PBEsol": 5}}, "with pure p spin": {"all_electron_a_in_HSE06_MHz": 26.2, "VASP's_error_percent": {"HSE06": 6, "r²SCAN": 67, "PBEsol": 22}}, "VASP's_error_in_b_in_HSE06_percent": 3}}}, "about_the_shells": "No symmetry was imposed on the runs. The approximate point group has those of the crystal's operations that keep the nearby atoms within 0.07 Å (0.2 Å in a flexible network, if its bonds match), and the main spins and their couplings within 15%, in HSE06 or on a mesh if one was run. Spins and tensors are averaged over it, since the supercell and its k-point often have less symmetry than the defect. Where they split like nuclei by more than that, the group found is too low. A shell is the nuclei of one element that lie about as far from the defect's middle and whose principal values match within about 5% of the largest, by symmetry or by chance. Its values are their mean, and its place, neighbours and axis are those of one of them. Only the defect's own atoms, those with the most spin and the most strongly coupled are given, and none that lies nearly as close to the defect's image in the next cell. The values are for one frozen structure, whose spin can be gathered on fewer atoms than ESR finds. A real centre that hops or tunnels between like distortions shows their average, and one on another of the host's sites may differ.", "approximate_point_group": "C3v", "shells": [{"nucleus": "⁷⁵As", "count": 1, "role": "the defect's own", "place_Å": "0.00 0.00 1.15", "from_the_nearest_atom_with_the_most_spin_Å": 2.3, "neighbours": "3 Ga at 2.27 Å and 1 Fe at 2.30 Å", "spin_on_each_atom": {"HSE06": 0.18, "DD-PBE0": 0.185, "r²SCAN": 0.189, "PBEsol": 0.203, "PBEsol on the mesh": 0.202}, "spin_in_its_sphere_in_HSE06": {"s": 0.017, "p": 0.09, "d": 0.004}, "isotropic_a_MHz": {"HSE06": 72.0, "DD-PBE0": 70.2, "r²SCAN": 74.6, "PBEsol": 68.9, "PBEsol on the mesh": 66.7}, "axial_b_MHz": {"HSE06": 10.6, "DD-PBE0": 10.3, "r²SCAN": 9.51, "PBEsol": 7.82, "PBEsol on the mesh": 7.9}, "principal_values_in_HSE06_MHz": [93.2, 61.4, 61.4], "axis_of_b_in_HSE06": "0.00 0.00 1.00", "quadrupole_coupling_eQVzz/h_MHz": {"HSE06": 15.5, "DD-PBE0": 13.6, "r²SCAN": 6.09, "PBEsol": -1.32, "PBEsol on the mesh": -1.51}, "η_in_HSE06": 0.0}, {"nucleus": "⁵⁷Fe", "count": 1, "role": "the defect's own and the one with the most spin in HSE06", "place_Å": "0.00 0.00 -1.15", "neighbours": "3 N at 1.95 Å and 1 As at 2.30 Å", "spin_on_each_atom": {"HSE06": 4.0, "DD-PBE0": 3.929, "r²SCAN": 3.853, "PBEsol": 3.662, "PBEsol on the mesh": 3.663}, "spin_in_its_sphere_in_HSE06": {"s": 0.02, "p": 0.089, "d": 3.797}, "isotropic_a_MHz": {"HSE06": -13.1, "DD-PBE0": -12.1, "r²SCAN": -8.16, "PBEsol": -8.37, "PBEsol on the mesh": -8.46}, "core's_part_of_a_in_HSE06_MHz": -26.1, "axial_b_MHz": {"HSE06": -0.59, "DD-PBE0": -0.57, "r²SCAN": -0.49, "PBEsol": -0.5, "PBEsol on the mesh": -0.51}, "principal_values_in_HSE06_MHz": [-14.3, -12.5, -12.5], "axis_of_b_in_HSE06": "0.00 0.00 1.00"}, {"nucleus": "⁶⁹Ga", "count": 6, "place_Å": "-1.60 2.76 -0.67", "from_the_nearest_atom_with_the_most_spin_Å": 3.22, "neighbours": "4 N at 1.94 to 1.96 Å", "spin_on_each_atom": {"HSE06": 0.008, "DD-PBE0": 0.009, "r²SCAN": 0.01, "PBEsol": 0.013, "PBEsol on the mesh": 0.013}, "spin_in_its_sphere_in_HSE06": {"s": 0.002, "p": 0.004, "d": 0.004}, "isotropic_a_MHz": {"HSE06": 7.47, "DD-PBE0": 8.24, "r²SCAN": 8.93, "PBEsol": 11.9, "PBEsol on the mesh": 12.7}, "axial_b_MHz": {"HSE06": 0.96, "DD-PBE0": 1.01, "r²SCAN": 1.01, "PBEsol": 1.14, "PBEsol on the mesh": 1.12}, "principal_values_in_HSE06_MHz": [9.4, 6.83, 6.19], "axis_of_b_in_HSE06": "-0.10 0.93 0.34", "quadrupole_coupling_eQVzz/h_MHz": {"HSE06": 5.42, "DD-PBE0": 5.4, "r²SCAN": 5.37, "PBEsol": 5.36, "PBEsol on the mesh": 5.38}, "η_in_HSE06": 0.45}, {"nucleus": "⁶⁹Ga", "count": 3, "place_Å": "1.82 1.05 2.01", "from_the_nearest_atom_with_the_most_spin_Å": 3.8, "neighbours": "3 N at 1.93 to 1.94 Å and 1 As at 2.27 Å", "spin_on_each_atom": {"HSE06": 0.023, "DD-PBE0": 0.025, "r²SCAN": 0.026, "PBEsol": 0.033, "PBEsol on the mesh": 0.033}, "spin_in_its_sphere_in_HSE06": {"s": 0.002, "p": 0.008, "d": 0.004}, "isotropic_a_MHz": {"HSE06": 6.32, "DD-PBE0": 7.0, "r²SCAN": 7.4, "PBEsol": 10.6, "PBEsol on the mesh": 10.2}, "axial_b_MHz": {"HSE06": 1.38, "DD-PBE0": 1.52, "r²SCAN": 1.62, "PBEsol": 2.1, "PBEsol on the mesh": 2.07}, "principal_values_in_HSE06_MHz": [9.09, 5.22, 4.65], "axis_of_b_in_HSE06": "0.83 0.48 0.28", "quadrupole_coupling_eQVzz/h_MHz": {"HSE06": 5.46, "DD-PBE0": 5.5, "r²SCAN": 4.98, "PBEsol": 6.49, "PBEsol on the mesh": 6.49}, "η_in_HSE06": 0.32}, {"nucleus": "⁶⁹Ga", "count": 3, "place_Å": "-1.64 0.94 -3.34", "from_the_nearest_atom_with_the_most_spin_Å": 2.89, "neighbours": "4 N at 1.93 to 1.97 Å", "spin_on_each_atom": {"HSE06": 0.006, "DD-PBE0": 0.007, "r²SCAN": 0.007, "PBEsol": 0.011, "PBEsol on the mesh": 0.011}, "spin_in_its_sphere_in_HSE06": {"s": 0.001, "p": 0.001, "d": 0.004}, "isotropic_a_MHz": {"HSE06": 5.8, "DD-PBE0": 6.29, "r²SCAN": 5.93, "PBEsol": 7.91, "PBEsol on the mesh": 8.78}, "axial_b_MHz": {"HSE06": 0.79, "DD-PBE0": 0.83, "r²SCAN": 0.81, "PBEsol": 0.95, "PBEsol on the mesh": 0.94}, "principal_values_in_HSE06_MHz": [7.39, 5.5, 4.52], "axis_of_b_in_HSE06": "0.16 -0.09 0.98", "quadrupole_coupling_eQVzz/h_MHz": {"HSE06": -7.92, "DD-PBE0": -7.85, "r²SCAN": -7.66, "PBEsol": -7.41, "PBEsol on the mesh": -7.52}, "η_in_HSE06": 0.31}, {"nucleus": "¹⁴N", "count": 3, "place_Å": "-1.68 0.97 -1.40", "from_the_nearest_atom_with_the_most_spin_Å": 1.95, "neighbours": "3 Ga at 1.94 Å and 1 Fe at 1.95 Å", "spin_on_each_atom": {"HSE06": 0.162, "DD-PBE0": 0.171, "r²SCAN": 0.182, "PBEsol": 0.193, "PBEsol on the mesh": 0.191}, "spin_in_its_sphere_in_HSE06": {"s": 0.009, "p": 0.098}, "isotropic_a_MHz": {"HSE06": 4.42, "DD-PBE0": 4.26, "r²SCAN": 5.54, "PBEsol": 3.43, "PBEsol on the mesh": 3.65}, "core's_part_of_a_in_HSE06_MHz": -1.52, "axial_b_MHz": {"HSE06": 0.9, "DD-PBE0": 0.92, "r²SCAN": 0.95, "PBEsol": 0.9, "PBEsol on the mesh": 0.89}, "principal_values_in_HSE06_MHz": [6.21, 3.58, 3.47], "axis_of_b_in_HSE06": "0.81 -0.47 0.35", "quadrupole_coupling_eQVzz/h_MHz": {"HSE06": -1.25, "DD-PBE0": -1.22, "r²SCAN": -1.22, "PBEsol": -1.15, "PBEsol on the mesh": -1.14}, "η_in_HSE06": 0.28}, {"nucleus": "⁶⁹Ga", "count": 1, "place_Å": "0.00 0.00 -5.86", "from_the_nearest_atom_with_the_most_spin_Å": 4.71, "neighbours": "4 N at 1.94 to 1.97 Å", "spin_on_each_atom": {"HSE06": 0.004, "DD-PBE0": 0.004, "r²SCAN": 0.005, "PBEsol": 0.007, "PBEsol on the mesh": 0.006}, "spin_in_its_sphere_in_HSE06": {"s": 0.001, "p": 0.003}, "isotropic_a_MHz": {"HSE06": 3.58, "DD-PBE0": 4.28, "r²SCAN": 6.42, "PBEsol": 9.29, "PBEsol on the mesh": 7.48}, "axial_b_MHz": {"HSE06": 0.56, "DD-PBE0": 0.58, "r²SCAN": 0.63, "PBEsol": 0.68, "PBEsol on the mesh": 0.69}, "principal_values_in_HSE06_MHz": [4.7, 3.03, 3.03], "axis_of_b_in_HSE06": "0.00 0.00 1.00", "quadrupole_coupling_eQVzz/h_MHz": {"HSE06": 5.96, "DD-PBE0": 5.68, "r²SCAN": 5.49, "PBEsol": 4.66, "PBEsol on the mesh": 4.82}, "η_in_HSE06": 0.0}, {"nucleus": "⁶⁹Ga", "count": 1, "place_Å": "-0.01 0.00 4.46", "from_the_nearest_atom_with_the_most_spin_Å": 5.62, "neighbours": "4 N at 1.96 to 1.97 Å", "spin_on_each_atom": {"HSE06": 0.005, "DD-PBE0": 0.005, "r²SCAN": 0.004, "PBEsol": 0.006, "PBEsol on the mesh": 0.006}, "spin_in_its_sphere_in_HSE06": {"s": -0.001, "p": -0.001, "d": 0.001}, "isotropic_a_MHz": {"HSE06": -2.93, "DD-PBE0": -3.03, "r²SCAN": -3.33, "PBEsol": -3.22, "PBEsol on the mesh": -3.06}, "axial_b_MHz": {"HSE06": 0.15, "DD-PBE0": 0.16, "r²SCAN": 0.15, "PBEsol": 0.19, "PBEsol on the mesh": 0.19}, "principal_values_in_HSE06_MHz": [-3.08, -3.08, -2.63], "axis_of_b_in_HSE06": "0.00 0.00 1.00", "quadrupole_coupling_eQVzz/h_MHz": {"HSE06": 5.92, "DD-PBE0": 5.77, "r²SCAN": 5.75, "PBEsol": 5.11, "PBEsol on the mesh": 5.2}, "η_in_HSE06": 0.0}], "agreement_between_methods": {"about": "Each is against HSE06. The overlap is 1 − Σ|s − s′|/Σ(|s| + |s′|) over all atoms, and is 1 where their spins are the same. The counts and the mean are over the shells above that have a principal value of 5 MHz or more in HSE06, and the mean is of the changes' sizes, in the principal value whose axis lies nearest to that of HSE06's largest.", "DD-PBE0": {"overlap_of_the_atoms'_spins": 0.99, "shells_with_the_same_sign_of_a": "6 of 6", "same_strongest_shell": true, "mean_change_in_the_largest_principal_value_percent": 6}, "r²SCAN": {"overlap_of_the_atoms'_spins": 0.97, "shells_with_the_same_sign_of_a": "6 of 6", "same_strongest_shell": true, "mean_change_in_the_largest_principal_value_percent": 15}, "PBEsol": {"overlap_of_the_atoms'_spins": 0.93, "shells_with_the_same_sign_of_a": "6 of 6", "same_strongest_shell": true, "mean_change_in_the_largest_principal_value_percent": 34}}, "host_crystal": {"space_group": "P6_3mc", "primitive_cell_Å": ["3.1839 0.0000 0.0000", "-1.5920 2.7574 0.0000", "0.0000 0.0000 5.1846"], "supercell_matrix": [[3, -1, 1], [-2, -3, 2], [1, -2, -2]], "nearest_image_Å": 12.6}, "run_times": ["a rough start in PBEsol or PBEsol+U, an HSE06 relaxation, and the couplings in HSE06 and then in the three other methods, and in PBEsol on a mesh, in VASP (156 atoms): 10,013 s on 32 vCPUs (AMD EPYC)."]}